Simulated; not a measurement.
{"formula": "La2MgPt4Sb3", "space_group": "P-4m2", "property": "Bader charges", "method": {"name": "r²SCAN, with Bader's analysis of the density", "program": "our DFT code", "known_error": "In our tests on over 100 crystals, our DFT code's and VASP's mean charges of an element differed by 0.01 e in the median, and by about 0.3 e at most, in perchlorates, where our DFT code's match a calculation with all the electrons."}, "notes": ["Sites are numbered by element in the order of the structure's list, and are given only where an element's atoms differ by 0.05 e or more.", "A Bader charge is not an oxidation state: in a salt it's usually smaller, and in an alloy it also counts how the atoms share the space.", "Our own script averages the atoms' charges, and gives any maximum of the density on a bond between two like atoms of a non-metal or metalloid to those atoms.", "Electrons between the atoms, as in an electride, count as an atom's unless the density has a maximum there.", "The values leave out spin–orbit coupling."], "values": {"mean_charges_e": {"La": 1.63, "Mg": 1.56, "Pt": -1.36, "Sb": 0.21}, "charges_of_unlike_sites_e": {"Pt1": -0.98, "Pt2": -0.96, "Pt3": -1.75, "Sb1": 0.11, "Sb2": 0.26}, "mean_basin_volumes_Å3": {"La": 22.8, "Mg": 6.3, "Pt": 26.4, "Sb": 21.9}}, "structure": {"cell": {"a": 4.549, "c": 10.794}, "sites": [["La", "2g", 0, 0.5, 0.2645], ["Mg", "1a", 0, 0, 0], ["Pt", "1c", 0.5, 0.5, 0.5], ["Pt", "1d", 0, 0, 0.5], ["Pt", "2g", 0, 0.5, 0.8714], ["Sb", "1b", 0.5, 0.5, 0], ["Sb", "2g", 0, 0.5, 0.6316]], "relaxed_in": "r²SCAN", "starting_structure": "a calculated one from the Alexandria database"}, "ground_state": {"method": "r²SCAN", "program": "our DFT code", "energy_above_hull_meV_per_atom": 49, "magnetic_order": "none"}, "run_times": {"this_property": ["Our DFT code, r²SCAN single point with Bader charges (10 atoms, 384 k-points): 43 s on 4 vCPUs (AMD EPYC)."]}}